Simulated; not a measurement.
{"formula": "Fe6GaB2", "space_group": "Immm", "property": "relaxed structure and formation energy", "method": {"name": "r²SCAN", "program": "dft", "known_error": "On magnetic metals in our tests, it missed measured formation enthalpies by 0.08 eV per atom and volumes by 2% on average. Its competing phases and elements may have used any of our builds. Put on one zero, their energies agreed within 0.13 meV per atom in nine of ten, but about one magnetic run in fifty ended in another state."}, "notes": ["A learned potential took the relaxation's first steps, and DFT finished it. No distortion of lower symmetry was looked for, except any that an order of spins or orbitals brings, so the crystal may be unstable against one.", "The hull is built from a list of measured and predicted phases of these elements, in the same method. Most of those were relaxed by a learned potential and then loosely by DFT, which in a few left the potential's cell as it was.", "In our tests the cohesive energies of 22 transition metals missed by 0.4 eV per atom on average, and a compound carries its elements' errors in proportion.", "The states at the Fermi level are averaged over about 0.1 eV.", "A label such as Fe1 counts that element's sites, in the structure's order.", "Our list of phases has no other structure of this formula, so none was compared.", "r²SCAN puts the magnetic metals Cr, Fe and Co too low in energy beside many of their compounds, so one that has been made can seem unstable, most of all where that element is among its competing phases. In our tests, the formation energies of CoSb, Co₂P, Zr₂Co, HfCo₂, FeGe, FeSi and Cr₃Si lay about 0.1 to 0.2 eV per atom above measured ones, but those of Pt's alloys with Cr or Fe (CrPt₃, FePt, FePt₃ and Fe₃Pt) lay about as far below.", "r²SCAN can give a metal moments that are too large, or that the real one lacks, and can choose the wrong order."], "values": {"formation_energy_eV_per_atom": -0.126, "energy_above_hull_meV_per_atom": 77, "cohesive_energy_eV_per_atom": 4.93, "band_gap_eV": 0.0, "states_at_fermi_level_per_eV_per_atom": 0.47, "unenhanced_sommerfeld_coefficient_mJ_per_K2_per_mol_of_atoms": 1.11, "density_g_per_cm3": 7.58, "volume_Å3_per_atom": 10.38, "magnetic_order": "ferromagnetic", "kind_of_order_is_decided_in_this_method": true, "net_moment_μB_per_formula_unit": 14.38, "dimensions_of_bonding": 3, "is_polar": false, "nearest_neighbours_Å": {"B–B": 1.73, "Fe–B": 2.1, "Fe–Ga": 2.42}, "neighbours": {"Fe1": "2 B at 2.19 and 2.29 Å, 8 Fe at 2.46 to 2.73 Å and 2 Ga at 2.49 and 2.53 Å", "Fe2": "3 B (1 at 2.10 and 2 at 2.17 Å), 1 Ga at 2.45 Å and 10 Fe at 2.46 to 2.86 Å", "Fe3": "3 B (2 at 2.19 and 1 at 2.28 Å), 2 Ga at 2.42 and 2.56 Å and 10 Fe at 2.48 to 2.88 Å", "Ga1": "8 Fe (4 at 2.42 and 4 at 2.49 Å) and 2 B at 2.64 Å", "Ga2": "12 Fe (4 at 2.45, 4 at 2.53 and 4 at 2.56 Å) [icosahedron]", "B1": "1 B at 1.90 Å, 8 Fe (4 at 2.17, 2 at 2.19 and 2 at 2.28 Å) and 1 Ga at 2.64 Å", "B2": "1 B at 1.73 Å and 8 Fe (2 at 2.10, 4 at 2.19 and 2 at 2.29 Å)"}, "shortest_distances_of_other_pairs_Å": {"Ga–Ga": 3.89}, "lowest_mixture_of_other_formulas": [{"formula": "Fe2B", "space_group": "I4/mcm", "share_of_atoms": 0.667, "formation_energy_eV_per_atom": -0.243, "structure_is_from": "the Materials Project"}, {"formula": "Fe3Ga", "space_group": "Pm-3m", "share_of_atoms": 0.247, "formation_energy_eV_per_atom": -0.126, "structure_is_from": "the Materials Project"}, {"formula": "Fe3Ga4", "space_group": "C2/m", "share_of_atoms": 0.086, "formation_energy_eV_per_atom": -0.113, "structure_is_from": "the Materials Project"}], "energy_above_that_mixture_meV_per_atom": 77}, "structure": {"cell": {"a": 6.694, "b": 7.172, "c": 7.781}, "sites": [["Fe", "8l", 0, 0.2212, 0.2464], ["Fe", "8m", 0.2995, 0, 0.318], ["Fe", "8n", 0.2904, 0.2009, 0], ["Ga", "2a", 0, 0, 0], ["Ga", "2c", 0.5, 0.5, 0], ["B", "4g", 0, 0.3676, 0], ["B", "4j", 0.5, 0, 0.1113]], "relaxed_in": "r²SCAN", "before_relaxation": {"source": "a calculated one from the Alexandria database", "space_group": "Immm", "cell": {"a": 6.711, "b": 7.058, "c": 7.744}, "sites": [["Fe", "8l", 0, 0.2172, 0.2464], ["Fe", "8m", 0.3019, 0, 0.3202], ["Fe", "8n", 0.2932, 0.194, 0], ["Ga", "2a", 0, 0, 0], ["Ga", "2c", 0.5, 0.5, 0], ["B", "4g", 0, 0.363, 0], ["B", "4j", 0.5, 0, 0.1156]]}}, "notes_on_the_results": {"notes": ["The formation energy is relative to ferromagnetic bcc Fe, α-Ga and α-rhombohedral B."]}, "run_times": {"relaxation_and_ground_state": ["The learned potential PET-OMat, first guess at the structure, which DFT may not use (18 atoms): 9 s on 4 vCPUs (Intel Xeon).", "r²SCAN single point, 23 runs: from 17 s (18 atoms, 4×4×4 k-mesh, spin-polarised) to 2.7 min (18 atoms, 256 k-points, spin-polarised, light settings) on 4 vCPUs, summing to 26 min.", "r²SCAN single point, 5 runs (spin-polarised): from 3 s (36 atoms, 128 k-points, light settings) to 4 s (36 atoms, 240 k-points) on one H100 GPU, summing to 18 s.", "r²SCAN single point, 3 runs (36 atoms, 128 k-points, spin-polarised, light settings): 20 to 46 s each on 16 vCPUs, summing to 88 s.", "r²SCAN relaxation, 2 runs (spin-polarised): 5 s (18 atoms, 6×6×6 k-mesh, 7 steps) and 6 s (36 atoms, 120 k-points, 6 steps) on one H100 GPU.", "r²SCAN relaxation (18 atoms, 6×6×6 k-mesh, spin-polarised, 7 steps): 99 s on 4 vCPUs (Intel Xeon 6975P-C).", "r²SCAN single point (18 atoms, 6×6×6 k-mesh, spin-polarised, light settings): 3.3 min on 4 vCPUs (Intel Xeon 6975P-C).", "r²SCAN single point with band energies (18 atoms, 500 k-points, bands at 228 k-points, spin-polarised): 3.1 min on 4 vCPUs (Intel Xeon 6975P-C).", "Together these used 2.7 vCPU-hours and 29 s of an H100."]}}